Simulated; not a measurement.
{"formula": "KAsSeO6", "space_group": "P312", "property": "refractive index and optical absorption", "method": {"name": "r²SCAN by independent particles, moved to HSE06's gap, without excitons, local fields, phonons or spin–orbit coupling", "program": "dft", "known_error": "In our tests on 54 crystals with direct gaps over 1.2 eV, it missed the refractive index measured below the gap by 3% on average, while Abbe numbers were about a quarter too high, and absorption near the edge was often only half the measured."}, "notes": ["The remaining notes are on the crystal's structure and ground state.", "The gap in r²SCAN is typically 20 to 30% too narrow, by our tests."], "values": {"refractive_index_at_long_wavelengths": 1.75, "electronic_permittivity": 3.07, "refractive_index_at_589_nm": 1.78, "refractive_index_at_589_nm_by_polarisation": {"across c": 1.81, "along c": 1.72}, "birefringence_at_long_wavelengths": 0.083, "birefringence_at_589_nm": 0.091, "abbe_number": 45, "onset_of_direct_absorption_at_1_per_μm_eV": 5.19, "onset_above_band_gap_eV": 0.35, "onset_of_direct_absorption_at_10_per_μm_eV": 5.59, "direct_absorption_at_589_nm_per_μm": 0, "efficiency_of_an_ideal_solar_cell_0.5_μm_thick_by_direct_absorption_percent": 0.0}, "structure": {"cell": {"a": 4.815, "c": 6.081}, "sites": [["K", "1a", 0, 0, 0], ["As", "1d", "1/3", "2/3", 0.5], ["Se", "1f", "2/3", "1/3", 0.5], ["O", "6l", 0.3829, 0.005, 0.3304]], "relaxed_in": "r²SCAN", "starting_structure": "a calculated one from the Alexandria database"}, "ground_state": {"method": "r²SCAN", "program": "dft", "energy_above_hull_meV_per_atom": 29, "magnetic_order": "none"}, "notes_on_the_results": {"notes": ["Every transition is moved up by 1.26 eV, which makes the least direct gap 5.05 eV, as in HSE06. The band gap in HSE06 is 4.84 eV, and without phonons nothing is absorbed between the two.", "The transition across r²SCAN's least direct gap, at Γ, is weak: its Kane energy 2|p|²/m is 0.04 eV, as a mean over polarisations (0.06 across c and 0.00 along c). That is summed over the 2 transitions within about 0.03 eV of the lowest. The first transition at that point whose mean Kane energy is 1 eV or more lies 0.38 eV higher.", "Some polarisation reaches 1 per μm at 5.16 eV, and at 5.29 eV all of them do, a spread of 0.13 eV. By axis, it is first reached at 5.16 eV across c and 5.29 eV along c.", "Up to 12 eV, the mean ε₂, smoothed by 0.1 eV, has 6 peaks, of which the lowest in energy and the most prominent are 2.1 at 5.9 eV, 3.1 at 9.9 eV, 6.2 at 11.1 eV and 6.1 at 11.6 eV.", "The onsets share the error of HSE06's gap. In our tests on crystals other than halides to which it gave 4 to 6 eV, HSE06 missed 14 measured band gaps by 0.4 eV on average, nearly always too narrow, and 28 edges of absorption by as much, either way."]}, "run_times": {"this_property": ["HSE06 single point with band energies (9 atoms, 48 k-points, bands at 3 k-points): 19 s on 16 vCPUs (Intel Xeon).", "r²SCAN single point with independent-particle optics (9 atoms, 180 k-points, 66 bands, k·p interpolation between the k-points): 16 s on 4 vCPUs (AMD EPYC).", "r²SCAN single point with independent-particle optics (9 atoms, 180 k-points, 1 k-point for the optics, 16 empty bands): 8 s on 4 vCPUs (AMD EPYC).", "Together these used 6.7 vCPU-minutes."]}}